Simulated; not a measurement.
{"formula": "Cd(CH4N2S)2(SCN)2·2H2O", "space_group": "P-1", "property": "point defect", "of": {"defect": "N vacancy", "site_is_one_of": [["N", "2i", 0.1527, 0.8458, 0.4002], ["N", "2i", 0.1701, 0.3281, 0.4224], ["N", "2i", 0.3062, 0.1471, 0.0765]]}, "method": {"name": "DD-RSH-CAM supercell at one k-point, with the atoms held where r²SCAN+rVV10 left them after a search in PBEsol, and corrected for its size", "program": "VASP 6.6.1, with our DFT code for the band gap and the permittivities, and pydefect 0.10.1 for the correction", "known_error": "Seven anion vacancies' levels were 0.2 eV from measured ones on average."}, "notes": ["Charges from +3 to −3 were calculated, in a supercell of 116 atoms whose images lie 10.3 Å apart. There, at one mean-value k-point, away from Γ, VASP relaxed 18 defect structures with PBEsol, and then, with r²SCAN+rVV10, the best at each charge that the defect held. A relaxation stops, often at its first step in the second functional, once it is predicted to gain under 4 meV more in the first or 8 meV in the second, and that gain is counted. One that runs out of steps may have up to 50 meV left. The size correction (after Kumagai and Oba) uses a static permittivity of 4.7 to 6.5 by axis.", "Only the nearest neighbours are listed, so longer bonds may be left out.", "In our tests on nine oxides of Zn, Cd or main-group metals, DD-RSH-CAM's gap was always wider than the measured one, by 0.7 eV on average. So this gap may be too wide, and levels may lie nearer one edge or both than is given.", "The remaining notes are on the crystal's structure and ground state.", "The gap in r²SCAN+rVV10 is typically 20 to 30% too narrow, by our tests."], "caution": "Some of these results are doubtful; see the notes after them.", "values": {"host_band_gap_eV": 6.47, "stable_charges": [1, 0, -1, -2, -3], "transition_levels": [{"charges": "+1/0", "above_valence_band_eV": 3.46, "below_conduction_band_eV": 3.01}, {"charges": "0/-1", "above_valence_band_eV": 3.76, "below_conduction_band_eV": 2.71}, {"charges": "-1/-2", "above_valence_band_eV": 4.38, "below_conduction_band_eV": 2.08}, {"charges": "-2/-3", "above_valence_band_eV": 4.8, "below_conduction_band_eV": 1.66}]}, "structure": {"cell": {"a": 5.76, "b": 7.15, "c": 8.66, "alpha": 75.14, "beta": 77.95, "gamma": 89.74}, "sites": [["Cd", "1a", 0, 0, 0], ["C", "2i", 0.0767, 0.2039, 0.5646], ["C", "2i", 0.4949, 0.2272, 0.0258], ["O", "2i", 0.3088, 0.5721, 0.6831], ["N", "2i", 0.1527, 0.8458, 0.4002], ["N", "2i", 0.1701, 0.3281, 0.4224], ["N", "2i", 0.3062, 0.1471, 0.0765], ["H", "2i", 0.0651, 0.3797, 0.3423], ["H", "2i", 0.2255, 0.9452, 0.2947], ["H", "2i", 0.2567, 0.7861, 0.4793], ["H", "2i", 0.2858, 0.593, 0.7922], ["H", "2i", 0.3061, 0.4312, 0.6999], ["H", "2i", 0.3475, 0.3639, 0.39], ["S", "2i", 0.2424, 0.6621, 0.0414], ["S", "2i", 0.2591, 0.1133, 0.6981]], "relaxed_in": "r²SCAN+rVV10", "starting_structure": "a measured one from the Crystallography Open Database"}, "ground_state": {"method": "r²SCAN+rVV10", "program": "our DFT code", "energy_above_hull_meV_per_atom": 88, "magnetic_order": "none"}, "notes_on_the_results": {"notes": ["VASP then ran DD-RSH-CAM on five of the defect's structures and on the perfect cell, with the atoms held. Those are the states that were stable in r²SCAN or might become so, and the hybrid hasn't tested any other charge. The valence-band top is the perfect cell's highest level, moved by r²SCAN's step from its k-point to the true top, and the gap of 6.5 eV is DD-RSH-CAM's by our DFT code. DD-RSH-CAM's share of exact exchange falls from 100% at short range to 32% at long range, which is the inverse of the crystal's electronic permittivity, and is half way between at 0.4 Å.", "As the Fermi level rises through the gap, the defect's charge goes from +1 to 0, then −1, then −2, then −3. (+1/0) lies 3.46 eV above the valence-band top and 3.01 eV below the conduction-band bottom. (0/−1) lies 3.76 eV above the valence-band top and 2.71 eV below the conduction-band bottom. (−1/−2) lies 4.38 eV above the valence-band top and 2.08 eV below the conduction-band bottom. (−2/−3) lies 4.80 eV above the valence-band top and 1.66 eV below the conduction-band bottom.", "Counting from the valence-band top, the study from r²SCAN+rVV10's energies, in HSE06's gap of 4.7 eV, has (+1/0) at 2.41 eV; (0/−1) at 2.69 eV; (−1/−2) at 3.30 eV; (−2/−3) at 3.68 eV. That puts (+1/0) 2.33 eV, (0/−1) 2.04 eV, (−1/−2) 1.43 eV and (−2/−3) 1.06 eV below HSE06's conduction-band bottom.", "At a charge of +1, one S atom nearby moves 2.5 Å, into the empty site, and then has 1 C at 1.65 Å. At a charge of 0, with one unpaired electron and 63% of the atoms' spin on one C, one S atom nearby moves 2.5 Å, into the empty site, and then has 1 C at 1.72 Å. At a charge of −1, one H atom nearby moves 1.8 Å towards the site, and then has 1 C at 1.10 Å, while 3 other H atoms move 0.9 to 1.2 Å. At a charge of −2, with one unpaired electron and 67% of the atoms' spin on one C and one N, one H atom nearby moves 2.2 Å towards the site, and then has 1 N at 1.02 Å, while one other H atom moves 1.5 Å towards the site. At a charge of −3, one H atom nearby moves 2.2 Å towards the site, and then has 1 N at 1.02 Å.", "At a charge of +1, DD-RSH-CAM leaves a force of 2.2 eV/Å, net of any in the perfect cell, on an atom, so that state might gain up to some tenths of an eV by relaxing.", "It didn't settle on every site, so a lower one may have been missed.", "The remaining notes are on the crystal's structure and ground state.", "Its volume ends 5% smaller than in the measured structure from which it began. The calculation leaves out thermal and zero-point expansion."]}, "run_times": {"this_property": ["Our DFT code, r²SCAN DFPT permittivity and Born charges with their ground state (29 atoms, 36 k-points, further k-points of its own for the field's response): 16 s on 16 vCPUs (AMD EPYC).", "Our DFT code, RPA@r²SCAN dielectric matrix at one q-point with its ground state (29 atoms, 2 k-points, 1,405 empty bands, 150 eV screening cutoff): 33 s on 16 vCPUs (Intel Xeon).", "Our DFT code, DD-RSH-CAM single point (29 atoms, 18 k-points): 73 s on 16 vCPUs (Intel Xeon).", "Our DFT code, DD-RSH-CAM's screened stand-in single point with band energies (29 atoms, 18 k-points, bands at 5 k-points): 3.0 min on 16 vCPUs (Intel Xeon).", "Our DFT code, r²SCAN single point, 2 runs (29 atoms): 7 s (36 k-points) and 13 s (128 k-points) on 16 vCPUs (AMD EPYC).", "Our DFT code, r²SCAN single point with band energies, 4 runs (29 atoms, 36 k-points): from 8 s (bands at 45 k-points) to 11 s (bands at 71 k-points) on 16 vCPUs (AMD EPYC), summing to 38 s.", "Our DFT code, HSE06 single point with band energies (29 atoms, 18 k-points, bands at 5 k-points): 1.9 min on 16 vCPUs (AMD EPYC).", "Our DFT code, r²SCAN single point with band energies (29 atoms, 60 k-points, bands at 4 k-points): 8 s on 16 vCPUs (AMD EPYC).", "Our DFT code, r²SCAN DFPT Γ-point phonons, permittivity and Born charges with their ground state (29 atoms, 36 k-points, further k-points of its own for the field's response): 68 s on 16 vCPUs (AMD EPYC).", "pydefect, finite-size charge corrections, 28 runs: 2 to 4 s each on 4 vCPUs, summing to 77 s.", "Its runs, timed or not, include those on the perfect crystal, and the semilocal search for the defect's structures."]}}